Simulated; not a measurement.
{"formula": "SrBiS2F", "space_group": "P4/nmm", "property": "surface energy and band edges", "of": {"face": "(1 1 2)", "termination": "SrS, with Bi at 0.13 Å beneath it as cut"}, "method": {"name": "r²SCAN+rVV10 on a slab, with HSE06 for the band edges that are marked so", "program": "dft", "known_error": "In our tests on ten faces, ionisation energies were on average 0.4 eV off in HSE06 and 0.8 in r²SCAN, and up to 1.1 and 1.7 too low (MgO), and seven faces' affinities 0.3 and 0.4 eV off on average, and up to 0.9 and 1.2; the surface energy is untested."}, "notes": ["Layers, chains or molecules can stay where the learned potential left them, with forces under the limit, so the outer atoms' moves are unsure.", "The cut breaks 4.7 Bi–S (2.86 Å), 4.7 Sr–F (2.47 Å) and 4.7 Sr–S (3.10 Å) bonds per nm², besides 2.3 Bi–S (3.37 Å) contacts, for the two new faces together.", "The slab is bare and stoichiometric. A learned potential (PET-OMat) chose its cut and starting positions, from which r²SCAN+rVV10 relaxed it, with its middle held. A reconstruction may have been missed.", "The remaining notes are on the crystal's structure and ground state.", "The ground state's two gaps alone don't show whether spin–orbit coupling has inverted the bands.", "Without spin–orbit coupling, the gap in r²SCAN+rVV10 of a compound of Pb, Bi or Po can be far wider than the real one, as it is in PbTe and Bi₂Te₃.", "With spin–orbit coupling a gap in r²SCAN+rVV10 is usually too narrow, unless the bands are inverted, so it needn't be nearer the real one than the gap without."], "caution": "Some of these results are doubtful; see the notes after them.", "structure": {"origin_choice": 2, "cell": {"a": 4.03, "c": 13.905}, "sites": [["Sr", "2c", 0.25, 0.25, 0.1031], ["Bi", "2c", 0.25, 0.25, 0.6315], ["S", "2c", 0.25, 0.25, 0.3891], ["S", "2c", 0.25, 0.25, 0.81], ["F", "2a", 0.75, 0.25, 0]], "relaxed_in": "r²SCAN+rVV10", "starting_structure": "a measured one from the Crystallography Open Database", "slab": {"atoms": 60, "thickness_A": 15.8, "surface_cell": {"a": 5.7, "b": 15.03, "gamma": 90.0}}}, "values": {"surface_energy_J_per_m2": 0.57, "ionisation_energy_eV": 4.78, "electron_affinity_eV": 3.78, "ionisation_energy_hse06_eV": 4.94, "electron_affinity_hse06_eV": 3.72, "gap_at_face_eV": 1.0, "tensile_surface_stress_averaged_over_directions_N_per_m": 0.3, "outer_atoms_move_out_from_slab_middle_A": {"S": -0.09, "Sr": -0.32}}, "ground_state": {"method": "r²SCAN+rVV10", "program": "dft", "energy_above_hull_meV_per_atom": 0, "magnetic_order": "none"}, "notes_on_the_results": {"notes": ["The final run leaves forces of up to 0.28 eV/Å, so the slab isn't fully relaxed.", "The values leave out spin–orbit coupling, which takes the crystal's gap from 1.00 to 0.49 eV, and can move both band edges. If it inverts the bands, the real face may have states that cross the gap.", "Another cut of this face gives 0.6 J/m²."]}, "run_times": {"this_property": ["The learned potential PET-OMat, first guess at the structure, which DFT may not use (10 atoms): 11 s on 4 vCPUs (AMD EPYC).", "The learned potential PET-OMat, screening and relaxations of candidate slabs, 3 runs (at most 128 atoms): from 35 s (1 face) to 3.2 min (13 faces) on 16 vCPUs (Intel Xeon), summing to 4.7 min.", "r²SCAN+rVV10 relaxation in a fixed cell (10 atoms, 16 k-points, cell with vacuum, 5 steps): 13 s on 4 vCPUs (AMD EPYC).", "r²SCAN+rVV10 relaxation in a fixed cell, 7 runs (cell with vacuum): from 8 s (20 atoms, 16 k-points, 2 steps) to 57 s (60 atoms, 6 k-points, 6 steps) on 16 vCPUs (AMD EPYC), summing to 4.4 min.", "r²SCAN+rVV10 single point, 8 runs: from 6 s (10 atoms, 50 k-points) to 36 s (40 atoms, 3 k-points, cell with vacuum) on 4 vCPUs (AMD EPYC), summing to 1.8 min.", "r²SCAN+rVV10 single point, 8 runs (cell with vacuum): from 12 s (30 atoms, 10 k-points) to 40 s (60 atoms, 8 k-points) on 16 vCPUs (AMD EPYC), summing to 3.5 min.", "r²SCAN+rVV10 single point with band energies, 4 runs (cell with vacuum): from 9 s (20 atoms, 25 k-points, bands at 23 k-points) to 1.9 min (60 atoms, 8 k-points, bands at 22 k-points) on 16 vCPUs (AMD EPYC), summing to 4.1 min.", "r²SCAN+rVV10 single point with band energies, 2 runs (10 atoms, bands at 1 k-point): 6 s (36 k-points) and 9 s (98 k-points) on 4 vCPUs (AMD EPYC).", "HSE06 single point with band energies (10 atoms, 98 k-points, bands at 1 k-point): 17 s on 16 vCPUs (AMD EPYC).", "HSE06 single point, 4 runs (cell with vacuum): from 8 s (10 atoms, 9 k-points) to 80 s (40 atoms, 3 k-points) on 16 vCPUs (AMD EPYC), summing to 3.4 min.", "Together these used 5.6 vCPU-hours.", "These runs were for 4 cuts of its faces together."]}}